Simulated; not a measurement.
{"formula": "Ba4Ga2Al3", "space_group": "C2/m", "property": "magnetic moments under pressure", "method": {"name": "r²SCAN, from cells of slightly less and more volume with the shape and atoms relaxed, at 0 K", "program": "dft", "known_error": "In our tests of r²SCAN on three strongly magnetic metals, the net moment's fall with pressure was within 12% of the measured one in two of them, but three times too small in YFe₂, and in 29 crystals whose d ln m/d ln V was 1 or more, another meta-GGA found no magnetic order in half, and typically differed by a factor of two in the rest."}, "caution": "The crystal's structure or ground state is in some doubt; see the notes after the results.", "structure": {"cell": {"a": 17.63, "b": 4.321, "c": 8.012, "beta": 106.13}, "sites": [["Ba", "4i", 0.2434, 0, 0.2068], ["Ba", "4i", 0.4254, 0, 0.6168], ["Ga", "4i", 0.402, 0, 0.0273], ["Al", "2a", 0, 0, 0], ["Al", "4i", 0.0898, 0, 0.7734]], "relaxed_in": "r²SCAN", "starting_structure": "a calculated one from the Alexandria database"}, "values": {"log_moment_slope_with_log_volume": 0.96, "hydrostatic_bulk_modulus_GPa": 22.6}, "ground_state": {"method": "r²SCAN", "program": "dft", "energy_above_hull_meV_per_atom": 93, "magnetic_order": "ferromagnetic", "kind_of_order_is_decided_in_this_method": false}, "notes_on_the_results": {"notes": ["With 2% less and more volume (steps of 0.02 in ln V), and the shape and atoms relaxed, in the same magnetic order, the pressure changes by +0.47 and −0.43 GPa, which is a bulk modulus of 22.6 GPa. Each 1% of volume changes a by 0.37%, b by 0.16% and c by 0.48%, and the angles too.", "The integral of the spin density's size, which is 0.13 μB per atom, changes by −1.82% when squeezed and by +2.00% when stretched, so d ln m/d ln V is 0.96. The net moment changes by −0.046 and +0.040 μB per formula unit.", "The remaining notes are on the crystal's structure and ground state.", "The crystal lies 93 meV per atom above another structure of this formula, one from our own calculations in space group P6_3/mmc.", "The magnetic order is undecided, since a rougher run with opposed spins, which are slight within the atomic spheres, ended near or below parallel spins and wasn't followed up. DFT often gives a metal weak moments that the real one lacks, so this one's may not be real."]}, "run_times": {"this_property": ["r²SCAN relaxation in a fixed cell, 9 runs (9 atoms, 288 k-points, spin-polarised): from 48 s (2 steps) to 3.5 min (4 steps) on 16 vCPUs (Intel Xeon), summing to 15 min."]}}